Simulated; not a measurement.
{"formula": "LaV(PO4)2", "space_group": "C2", "property": "orbital make-up of the electronic states", "method": {"name": "r²SCAN+U (U = 1 eV on V), with Löwdin's projections of the states", "program": "our DFT code", "known_error": "In our tests on eleven compounds of Cr to Ni, VASP's U, which acts on other orbitals than our DFT code's, gave the d states 1 to 9 points more of the valence edge, in one made the lowest empty state another band's, and moved the d states' centre up by up to 0.4 eV and the anion's p down by up to 0.6 in the five where those were compared, while another choice of orbitals often changes a share by 10 to 60% of itself."}, "notes": ["Our DFT code projects the states on free atoms' orbitals, made orthogonal by Löwdin's method, and our own script averages over energy, so counts and shares are approximate.", "A shell's centre is the mean energy of the middle 80% of its filled states, over all its element's atoms, and its marks are the means around their 10% and 90% points. Its count includes its share of the bonds, so a formally empty shell has one too.", "What a shell has below the lowest energy that is counted, as in the 2s bands of N, O and F, is left out, so its count can be short.", "Energies are from the valence-band top, and states are counted down to −12 eV. A shell may have gaps between its marks, so its centre is a mean and needn't be a level. Weight in a distant band can pull a mark far out, and the centre too.", "The U lowers the filled states of the shell that it acts on and raises the empty ones, so these figures depend on its size.", "The shares of the highest filled and the lowest empty state are means over any states that are degenerate with them. Those within 0.3 eV can differ, since a flatter band nearby can outweigh that state.", "The rest of the states lies in shells that aren't named, such as most elements' outer s, or in no orbital, as between the atoms. Most metals' empty p shells aren't projected on, so their neighbours' counts and shares take in part of that weight.", "The d shell of La is wide enough to take in part of the neighbours' states, so its weight in the filled states can be too high.", "The f shell of La is empty in the free atom, so its count is mixed in from other states, and its weight in the filled states depends much on the projection.", "The remaining notes are on the crystal's structure and ground state.", "In our tests on oxides, the gap in r²SCAN with a U missed measured ones by 0.5 eV on average, and was about as often too wide as too narrow.", "r²SCAN+U can choose the wrong magnetic order, or give one to a crystal that really has none."], "caution": "The crystal's structure or ground state is in some doubt; see the notes after the results.", "structure": {"cell": {"a": 7.942, "b": 5.236, "c": 7.281, "beta": 93.92}, "sites": [["La", "2a", 0, 0, 0], ["V", "2b", 0, 0.9639, 0.5], ["P", "4c", 0.1313, 0.4598, 0.2787], ["O", "4c", 0.0088, 0.2313, 0.2969], ["O", "4c", 0.0345, 0.7161, 0.2805], ["O", "4c", 0.1997, 0.4249, 0.087], ["O", "4c", 0.2385, 0.9528, 0.5599]], "relaxed_in": "r²SCAN+U (U = 1 eV on V)", "starting_structure": "a calculated one from the Alexandria database"}, "values": {"filled_shells": {"La 5d": {"electrons_per_atom": 1.0, "centre_eV": -4.97, "lower_mark_eV": -7.8, "upper_mark_eV": -2.7}, "La 4f": {"electrons_per_atom": 0.2, "centre_eV": -3.77, "lower_mark_eV": -6.9, "upper_mark_eV": -2.2}, "V 3d": {"electrons_per_atom": 3.1, "centre_eV": -2.26, "lower_mark_eV": -7.0, "upper_mark_eV": -0.1}, "P 3p": {"electrons_per_atom": 1.0, "centre_eV": -6.71, "lower_mark_eV": -7.5, "upper_mark_eV": -4.5}, "O 2p": {"electrons_per_atom": 5.0, "centre_eV": -4.43, "lower_mark_eV": -7.7, "upper_mark_eV": -2.3}}, "shares_within_0.3_eV_of_the_valence_band_top_percent": {"V 3d": 75, "O 2p": 21, "P 3p": 1, "the rest": 3}, "shares_within_0.3_eV_of_the_conduction_band_bottom_percent": {"V 3d": 84, "O 2p": 12, "P 3p": 1, "the rest": 2}, "shares_of_the_highest_filled_state_percent": {"V 3d": 74, "O 2p": 23, "P 3p": 1, "the rest": 2}, "shares_of_the_lowest_empty_state_percent": {"V 3d": 86, "O 2p": 10, "P 3p": 2, "the rest": 2}}, "ground_state": {"method": "r²SCAN+U", "program": "our DFT code", "energy_above_hull_meV_per_atom": 22, "magnetic_order": "antiferromagnetic"}, "notes_on_the_results": {"notes": ["The remaining notes are on the crystal's structure and ground state.", "The electrons with a U may settle in several states, and this is the lowest that a search found in this cell."]}, "run_times": {"this_property": ["Our DFT code, r²SCAN+U single point with density of states (24 atoms, 96 k-points, 768-point k-mesh for the density of states, spin-polarised): 5.4 min on 16 vCPUs (AMD EPYC)."]}}